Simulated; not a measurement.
{"formula": "La2BC2", "space_group": "I4/mmm", "property": "plasma frequency and Fermi velocity", "method": {"name": "r²SCAN", "program": "The DFT code and BoltzTraP2 26.3.1", "known_error": "In our tests on 28 metals, its plasma frequencies missed the measured ones by 13% in the median and were mostly too high, most of all in the magnets Fe and FeSn, at 1.7 and 2.6 times the measured."}, "notes": ["BoltzTraP2 interpolated the bands from 3919 irreducible k-points. The sums over the Fermi surface are at 300 K, without spin–orbit coupling. The plasma frequency is Drude's, unscreened. All electrons are taken to have one mean free path λ, which isn't calculated. Correlations that make electrons heavier are left out."], "values": {"plasma_frequency_eV": 4.21, "rms_fermi_velocity_1e5_m_per_s": 6.48, "resistivity_times_mean_free_path_1e-16_ohm_m2": 18.7, "lowest_plasma_frequency_eV": 3.59, "highest_plasma_frequency_eV": 5.24, "resistivity_times_mean_free_path_along_best_axis_1e-16_ohm_m2": 12.0, "resistivity_times_mean_free_path_along_worst_axis_1e-16_ohm_m2": 26.1}, "structure": {"cell": {"a": 3.939, "c": 11.199}, "sites": [["La", "4e", 0, 0, 0.3558], ["B", "2a", 0, 0, 0], ["C", "4e", 0, 0, 0.1324]], "relaxed_in": "r²SCAN", "starting_structure": "a calculated one from the Alexandria database"}, "ground_state": {"method": "r²SCAN", "program": "dft", "energy_above_hull_meV_per_atom": 0, "magnetic_order": "none"}, "notes_on_the_results": {"notes": ["The plasma frequency is 3.59 eV in the ab plane and 5.24 along c, with a root mean square of 4.21. On their own k-mesh, these sums have 0.28 states per eV and atom at the Fermi level.", "The resistivity times λ is 26.1 × 10⁻¹⁶ Ω m² in the ab plane and 12.0 along c, with a harmonic mean of 18.7."]}, "run_times": {"this_property": ["r²SCAN single point with band energies, 6 runs (5 atoms, 512 k-points): from 9 s (bands at 89 k-points) to 15 s (bands at 320 k-points) on 4 vCPUs (AMD EPYC), summing to 73 s.", "r²SCAN single point with band energies, 4 runs (5 atoms, 512 k-points): from 6 s (bands at 525 k-points) to 13 s (bands at 1,959 k-points) on 16 vCPUs (AMD EPYC), summing to 45 s.", "BoltzTraP2, band interpolation and Boltzmann transport, 4 runs (5 atoms, 4 bands): from 8 s (89 irreducible k-points) to 20 s (1,391 irreducible k-points) on 4 vCPUs (AMD EPYC), summing to 44 s.", "BoltzTraP2, band interpolation and Boltzmann transport (5 atoms, 4 bands, 3,919 irreducible k-points): 71 s on 32 vCPUs (AMD EPYC).", "Together these used 58 vCPU-minutes."]}}